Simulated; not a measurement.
{"formula": "Co4AlGe3", "space_group": "R3", "property": "orbital make-up of the electronic states", "method": {"name": "r²SCAN, with Löwdin's projections of the states", "program": "our DFT code", "known_error": "In our tests on 61 crystals, our DFT code and VASP agreed within 0.05 eV on a centre and 1 point on a share nine times in ten, but another choice of orbitals often changes a share by 10 to 60% of itself, and typically moves a centre by 0.1 eV, or by 0.3 for an early metal's d and 0.7 for a metal's p."}, "notes": ["Our DFT code projects the states on free atoms' orbitals, made orthogonal by Löwdin's method, and our own script averages over energy, so counts and shares are approximate.", "A shell's centre is the mean energy of the middle 80% of its filled states, over all its element's atoms, and its marks are the means around their 10% and 90% points. Its count includes its share of the bonds, so a formally empty shell has one too.", "Energies are from the Fermi level, and states are counted down to −12 eV, or −17 for Al 3p, Ge 4s and Ge 4p. A shell may have gaps between its marks, so its centre is a mean and needn't be a level. Weight in a distant band can pull a mark far out, and the centre too.", "Densities of states are of both spins, and are converged to about 5%, except beside narrow peaks and in dips. Those at the Fermi level are averaged over about 0.1 eV, so beside a steep edge they take in its tail.", "The rest of the states lies in shells that aren't named, such as most elements' outer s, or in no orbital, as between the atoms. Most metals' empty p shells aren't projected on, so their neighbours' counts and shares take in part of that weight.", "The remaining notes are on the crystal's structure and ground state.", "r²SCAN puts the magnetic metals Cr, Fe and Co too low in energy beside many of their compounds, so one that has been made can seem unstable, most of all where that element is among its competing phases.", "r²SCAN can give a metal moments that are too large, or that the real one lacks, and can choose the wrong order."], "structure": {"cell": {"a": 6.46, "c": 8.062}, "sites": [["Co", "3a", 0, 0, 0], ["Co", "9b", 0.0146, 0.2581, 0.477], ["Al", "3a", 0, 0, 0.7009], ["Ge", "9b", 0.0985, 0.7114, 0.9111]], "relaxed_in": "r²SCAN", "starting_structure": "a calculated one, made by putting other elements into a structure from the Materials Project or the Crystallography Open Database and relaxing it with the learned potential PET-OMat"}, "values": {"filled_shells": {"Co 3d": {"electrons_per_atom": 8.0, "centre_eV": -2.35, "lower_mark_eV": -4.4, "upper_mark_eV": -1.0}, "Al 3p": {"electrons_per_atom": 2.3, "centre_eV": -5.03, "lower_mark_eV": -11.3, "upper_mark_eV": -1.6}, "Ge 4s": {"electrons_per_atom": 1.4, "centre_eV": -9.72, "lower_mark_eV": -12.7, "upper_mark_eV": -4.0}, "Ge 4p": {"electrons_per_atom": 2.9, "centre_eV": -4.95, "lower_mark_eV": -9.2, "upper_mark_eV": -1.9}}, "states_at_the_fermi_level_per_eV_per_atom": 0.2, "mean_states_per_eV_per_atom_in_ranges_from_the_fermi_level": {"−1.5 to 0 eV": 0.7, "−0.3 to 0 eV": 0.2, "0 to 0.3 eV": 0.38, "0 to 1.5 eV": 0.47}, "shares_at_the_fermi_level_percent": {"Co 3d": 54, "Ge 4p": 26, "Al 3p": 7, "Ge 4s": 6, "the rest": 7}, "states_at_the_fermi_level_per_eV_per_atom_of_its_element": {"Co 3d": 0.22, "Al 3p": 0.11, "Ge 4s": 0.034, "Ge 4p": 0.14}}, "ground_state": {"method": "r²SCAN", "program": "our DFT code", "energy_above_hull_meV_per_atom": 54, "magnetic_order": "ferromagnetic"}, "notes_on_the_results": {"notes": ["Within 1.5 eV of the Fermi level the density of states, per eV and atom and averaged over about 0.1 eV, is highest (1.51) at the lower end of that range. Within 1.5 eV of the Fermi level it is lowest (0.17) at −0.35 eV."]}, "run_times": {"this_property": ["Our DFT code, r²SCAN single point with density of states (8 atoms, 8×8×8 k-mesh, 14×14×14 k-mesh for the density of states, spin-polarised): 1.7 min on 16 vCPUs (AMD EPYC)."]}}